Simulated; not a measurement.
{"formula": "Gd2Mo3O12", "space_group": "P-42_1m", "property": "surface energy and band edges", "of": {"face": "(2 0 1)", "termination": "O (out of 3 O), with O at 0.82 Å, O at 0.96 Å, Gd at 1.21 Å, 2 O (out of 3 O) at 1.46 Å and O at 1.60 Å beneath it as cut"}, "method": {"name": "r²SCAN on a slab, with HSE06 for the band edges that are marked so", "program": "dft", "known_error": "Magnets with a gap are untested, and on ten faces of other crystals ionisation energies were on average 0.8 eV too low in r²SCAN and 0.4 eV off in HSE06, and up to 1.7 and 1.1 too low."}, "notes": ["The slab was started in the crystal's magnetic order, and no other was tried at the face.", "The band edges are the crystal's own, and leave out the face's states in the gap.", "The moments are sizes, for each element's outermost atoms, however deep those lie. Each is within a sphere whose radius is about 0.4 of its atom's shortest bond, so a change in that bond at the face changes the value by that alone.", "The cut isn't flat, but goes round some atoms.", "The cut breaks 7.1 Gd–O (2.27 to 2.44 Å) bonds per nm², for the two new faces together.", "The slab's atoms weren't shaken in DFT, so any distortion that orders the orbitals at the face may have been missed. In our tests with a U on six faces whose ions have a choice of orbitals, shaking lowered two surface energies, by 12 and 23%.", "The slab is bare and stoichiometric. A learned potential (PET-OMat, with Tb for Gd) chose its cut and starting positions, from which r²SCAN relaxed it, with its middle held. A reconstruction may have been missed.", "The remaining notes are on the crystal's structure and ground state.", "A real form can lie above another if it is made at high pressure or temperature. DFT can also misrank two forms, as r²SCAN puts rutile above anatase, and hcp Co above bcc.", "In a wide-gap oxide of Ti, V, Nb, Ta, Mo or W, the gap in r²SCAN is typically 0 to 15% below the measured edge of absorption, by our tests.", "r²SCAN can choose the wrong magnetic order, or give one to a crystal that really has none."], "caution": "The crystal's structure or ground state is in some doubt; see the notes after the results.", "values": {"surface_energy_J_per_m2": 0.46, "ionisation_energy_eV": 8.05, "electron_affinity_eV": 4.02, "ionisation_energy_hse06_eV": 8.81, "electron_affinity_hse06_eV": 3.72, "gap_at_face_eV": 3.67, "filled_surface_states_above_valence_top_eV": 0.36, "tensile_surface_stress_averaged_over_directions_N_per_m": 0.6, "outer_atoms_move_out_from_slab_middle_A": {"O": 0.0}, "moment_within_spheres_of_topmost_atoms_μB": {"Gd": 6.82}, "their_moment_within_spheres_in_the_crystal_μB": {"Gd": 6.86}}, "structure": {"cell": {"a": 7.437, "c": 10.67}, "sites": [["Gd", "4e", 0.1875, 0.6875, 0.2615], ["Mo", "2a", 0, 0, 0], ["Mo", "4e", 0.2076, 0.7076, 0.6445], ["O", "4e", 0.1952, 0.6952, 0.4807], ["O", "4e", 0.3726, 0.8726, 0.6899], ["O", "8f", 0.0019, 0.2255, 0.7038], ["O", "8f", 0.0404, 0.8113, 0.0958]], "relaxed_in": "r²SCAN", "starting_structure": "a calculated one from the Materials Project", "slab": {"atoms": 170, "thickness_A": 17.6, "surface_cell": {"a": 7.44, "b": 22.6, "gamma": 90.0}}}, "ground_state": {"method": "r²SCAN", "program": "dft", "energy_above_hull_meV_per_atom": 10, "magnetic_order": "antiferromagnetic", "kind_of_order_is_decided_in_this_method": false}, "notes_on_the_results": {"notes": ["The remaining notes are on the crystal's structure and ground state.", "The crystal lies 10 meV per atom above another structure of this formula, a measured one (COD 4002087) in space group C2/c.", "The magnetic order is undecided, since the lowest states are too close to rank with confidence."]}, "run_times": {"this_property": ["The learned potential PET-OMat, first guess at the structure, which DFT may not use (34 atoms): 10 s on 4 vCPUs (AMD EPYC).", "The learned potential PET-OMat, screening and relaxations of candidate slabs, 4 runs: from 1.8 min (at most 96 atoms, 1 face) to 9.4 min (at most 200 atoms, 8 faces) on 16 vCPUs, summing to 18 min.", "r²SCAN relaxation in a fixed cell, 6 runs (spin-polarised, cell with vacuum): from 57 s (34 atoms, 9 k-points, 7 steps) to 10 min (170 atoms, 3 k-points, 8 steps) on 16 vCPUs (AMD EPYC), summing to 23 min.", "r²SCAN single point, 11 runs (spin-polarised): from 29 s (34 atoms, 9 k-points, cell with vacuum) to 3.5 min (170 atoms, 3 k-points, cell with vacuum) on 16 vCPUs (AMD EPYC), summing to 14 min.", "r²SCAN single point (34 atoms, 4 k-points, spin-polarised, cell with vacuum): 54 s on 4 vCPUs (AMD EPYC).", "r²SCAN single point with band energies, 4 runs (spin-polarised): from 23 s (34 atoms, 18 k-points, bands at 1 k-point) to 12 min (170 atoms, 3 k-points, bands at 11 k-points, cell with vacuum) on 16 vCPUs (AMD EPYC), summing to 20 min.", "r²SCAN single point with band energies (34 atoms, 8 k-points, bands at 1 k-point, spin-polarised): 33 s on 4 vCPUs (AMD EPYC).", "HSE06 single point with band energies (34 atoms, 8 k-points, bands at 2 k-points, spin-polarised): 2.0 min on 16 vCPUs (AMD EPYC).", "HSE06 single point, 2 runs (2 k-points, spin-polarised, cell with vacuum): 22 min (68 atoms) and 2.4 h (102 atoms) on 32 vCPUs.", "HSE06 single point (34 atoms, 4 k-points, spin-polarised, cell with vacuum): 22 min on 16 vCPUs (AMD EPYC).", "Together these used 117 vCPU-hours.", "These runs were for 3 cuts of its faces together."]}}